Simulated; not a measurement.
{"formula": "ScNb3C4", "space_group": "Cmmm", "property": "electric field gradients and quadrupole couplings", "method": {"name": "r²SCAN", "program": "dft", "known_error": "In our tests on 74 crystals, 83 quadrupole couplings of various elements lay typically 10% from the measured ones, and within 25% four times in five, though small ones can be far off."}, "notes": ["The gradients are for atoms at rest. Vzz is the tensor's principal value of largest size. A coupling is the size of eQVzz/h, for the isotope's tabulated quadrupole moment Q (Stone, IAEA, INDC(NDS)-0833, 2021). A site's number counts its element's sites in the structure's order."], "caution": "Some of these results are doubtful; see the notes after them.", "values": {"sites": {"Sc": {"Vzz_1e21_V_per_m2": 0.28, "asymmetry": 0.19, "isotope": "45Sc", "quadrupole_coupling_size_MHz": 1.5, "highest_NQR_line_MHz": 0.321}, "Nb1": {"Vzz_1e21_V_per_m2": -1.84, "asymmetry": 0.1, "Vzz_axis": "along a", "isotope": "93Nb", "quadrupole_coupling_size_MHz": 14.3, "highest_NQR_line_MHz": 2.37}, "Nb2": {"Vzz_1e21_V_per_m2": -2.56, "asymmetry": 0.34, "Vzz_axis": "at 30° to its shortest bond (to C)", "isotope": "93Nb", "quadrupole_coupling_size_MHz": 19.8, "highest_NQR_line_MHz": 3.27}, "C1": {"Vzz_1e21_V_per_m2": 0.05, "asymmetry": 0.27}, "C2": {"Vzz_1e21_V_per_m2": 0.06, "asymmetry": 0.38}}}, "structure": {"cell": {"a": 6.392, "b": 9, "c": 3.182}, "sites": [["Sc", "2a", 0, 0, 0], ["Nb", "2b", 0.5, 0, 0], ["Nb", "4f", 0.25, 0.25, 0.5], ["C", "4h", 0.2578, 0, 0.5], ["C", "4i", 0, 0.2527, 0]], "relaxed_in": "r²SCAN", "starting_structure": "a calculated one from the Alexandria database"}, "ground_state": {"method": "r²SCAN", "program": "dft", "energy_above_hull_meV_per_atom": 0, "magnetic_order": "none"}, "notes_on_the_results": {"notes": ["By Löwdin's projections, Nb1's d orbitals hold 3.86 electrons, and dxy + dx²−y² − (dxz + dyz)/2 − dz² is −0.02, with z along the axis of Vzz; Nb2's d orbitals hold 3.87 electrons, and dxy + dx²−y² − (dxz + dyz)/2 − dz² is −0.06, with z along the axis of Vzz. These counts move charge from anions to cations, so they compare only between sites with like neighbours, and to about 0.03 electron. A positive imbalance makes Vzz more positive, but uneven p orbitals, which aren't counted, often outweigh it.", "At Sc, C1 and C2, a coarser mesh of k-points may change the gradient by up to a quarter, or by 0.04 × 10²¹ V/m² where it is small."]}, "run_times": {"this_property": ["r²SCAN single point with electric field gradients, 2 runs (8 atoms): 9 s (2,000 k-points) and 13 s (4,394 k-points) on 16 vCPUs (AMD EPYC).", "r²SCAN single point (8 atoms, 960 k-points): 17 s on 4 vCPUs (AMD EPYC).", "Together these used 7.0 vCPU-minutes."]}}